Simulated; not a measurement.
{"formula": "Ti4Ni2O", "space_group": "Fd-3m", "property": "the elastic constants, and the bulk, shear and Young's moduli", "method": {"name": "small strains, starting from the crystal as relaxed in rev-vdW-DF2", "program": "VASP 6.6.1", "run_in": "rev-vdW-DF2", "as_run": ["VASP strained the relaxed crystal, in rev-vdW-DF2."], "in_general": "The cell is strained slightly along each independent direction, its atoms are relaxed, and the elastic constants are read from the stresses, in the ground state's own method and magnetic order. The moduli are Hill's means for a dense polycrystal at 0 K. They say how a perfect crystal gives at first, and nothing of when it yields or breaks. Our DFT code, VASP or ABINIT gives the forces and stresses, and our own scripts fit the constants to them. Outside our DFT code they also relax the atoms, and they correct VASP's stress for its cutoff."}, "notes": ["VASP strained the relaxed crystal, in rev-vdW-DF2."], "structure": {"origin_choice": 2, "cell": {"a": 11.252}, "sites": [["Ti", "16c", 0, 0, 0], ["Ti", "48f", 0.4424, 0.125, 0.125], ["Ni", "32e", 0.212, 0.212, 0.212], ["O", "16d", 0.5, 0.5, 0.5]], "relaxed_in": "rev-vdW-DF2", "starting_structure": "a measured one from the Crystallography Open Database"}, "values": {"bulk_modulus_in_GPa": 177, "shear_modulus_in_GPa": 67, "Young's_modulus_in_GPa": 179}, "notes_on_the_results": {"notes": ["Elastic constants in GPa (atoms relaxed under strains of about 2%): C₁₁ = 267, C₁₂ = 132, C₄₄ = 67.0.", "A polycrystal, by Hill's mean: bulk modulus 177 GPa, shear modulus 67.1 GPa, Young's modulus 179 GPa, Poisson's ratio 0.33."]}, "run_times": {"this_calculation": ["The learned potential PET-OMat, finite-difference Hessian to precondition DFT's relaxation, 4 runs (28 atoms): 8 to 9 s each on 4 vCPUs (AMD EPYC), summing to 34 s.", "VASP, rev-vdW-DF2 relaxation in a fixed cell for the elastic constants, 4 runs (28 atoms, 8×8×8 k-mesh, spin-polarised): from 53 min (4 steps) to 5.9 h (7 steps) on 32 vCPUs, summing to 16 h.", "Together these used 508 vCPU-hours."]}}